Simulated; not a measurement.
{"formula": "NbMnSn4", "space_group": "P6_222", "property": "magnetocrystalline anisotropy and orbital moments", "method": {"name": "r²SCAN with spin–orbit coupling, in the projected form, by second variation, summed by tetrahedra, without the spins' canting", "program": "dft", "known_error": "On 20 ferromagnetic metals in our tests, given their measured structures and orders, it had the measured easy direction for 16 and the anisotropy constant within a factor of two for 10, but another order can reverse its sign. r²SCAN has no unique form for spins that can tilt. On 60 random magnets with small cells, in the DFT code but with smearing, older PAW data and coarser k-meshes, the spin–orbit part in its multicollinear form, which we trust less, differed from the projected form's by a median of 21%, and had the other sign for 6."}, "notes": ["The anisotropy field is 2K/M, the magnetic hardness is √(K/μ₀M²), and the bound on the energy product is for a coercivity as large as that field.", "The anisotropy is for 0 K, and includes the dipolar energy. We haven't tested the orbital moments against measurements.", "An element's sites are numbered as they come in the structure.", "The remaining notes are on the crystal's structure and ground state.", "r²SCAN puts grey tin, the reference for Sn, about 0.1 eV per atom too far below white tin, the metal (against the real difference in Mehl et al., arXiv:2010.07168). So a metal's formation energy can be about 0.1 eV too high for each Sn atom, as our fit to measured intermetallics also finds, with a wide scatter. That changes its energy above the hull only where elemental Sn is a competing phase.", "A non-collinear magnetic order, of which none was calculated, may be lower.", "r²SCAN can give a metal moments that are too large, or that the real one lacks, and can choose the wrong order."], "structure": {"cell": {"a": 5.7, "c": 14.068}, "sites": [["Nb", "3c", 0.5, 0, 0], ["Mn", "3a", 0, 0, 0], ["Sn", "6f", 0.5, 0, 0.388], ["Sn", "6j", 0.1704, 0.3408, 0.5]], "relaxed_in": "r²SCAN", "starting_structure": "a guess, made by putting other elements into another crystal's structure, and relaxing or resizing it with learned potentials"}, "values": {"anisotropy_constant_MJ_per_m3": 0.96, "anisotropy_energy_meV_per_magnetic_atom": 0.79, "easy_axis": "c", "direction_is_clear_of_the_k_point_error": true, "anisotropy_field_T": 7.9, "magnetic_hardness_parameter": 3.61, "bound_on_the_energy_product_kJ_per_m3": 18, "spin_magnetisation_T": 0.3, "orbital_moments_μB": {"spins along c": {"Nb": 0.002, "Mn": 0.037}, "spins along a": {"Nb": 0.007, "Mn": 0.021}}}, "ground_state": {"method": "r²SCAN", "program": "dft", "energy_above_hull_meV_per_atom": 16, "magnetic_order": "ferromagnetic"}, "notes_on_the_results": {"notes": ["Spin–orbit coupling is added to the collinear state by second variation. In r²SCAN the spin moments within atomic spheres are Nb −0.06, Mn 3.73, Sn1 −0.04, Sn2 −0.04 μB.", "The easy axis is c. Spins at right angles to it, along a, cost 0.79 meV per magnetic atom more, so K = 0.96 MJ/m³, to within about 0.07 from the k-points and how they are summed.", "In meV per magnetic atom, the energy along a less that along c is made of +0.80 from spin–orbit coupling in second variation with smearing, −0.02 from removing the smearing and +0.01 from the dipolar fields between the atoms (without a sample's shape). Half the change in each element's spin–orbit energy is Nb +0.06, Mn +0.18, Sn +0.59. That splits what two elements cause together equally between them, and would add up to the first part if second order were exact.", "Orbital moments are means over a site's atoms, projected on orthogonalised (Löwdin) atomic orbitals, in second variation, and positive where parallel to the atom's spin.", "The dipolar part is summed over the spin density of the run without spin–orbit coupling. It leaves out each atom's field on itself, taking an atom to be all the points that lie nearest to it.", "In its projected form, r²SCAN sees the spin density only along the direction that is being tested, so a tilt of the spins away from that direction has no exchange field. Symmetry lets the spins cant when they lie along some of these directions. The projected form leaves out the energy of that canting, which can exceed the whole anisotropy, and reverse its sign.", "The finest k-mesh has 3,969 points. The directions' energies are summed on it by tetrahedra, which have no smearing but converge more slowly with the k-mesh. The density, the spin and orbital moments and the elements' shares have a Gaussian smearing of 0.1 eV. The PAW data and the cutoff, of 528 eV, are the defaults of the DFT code."]}, "run_times": {"this_property": ["r²SCAN single point (18 atoms, 147 k-points, spin-polarised): 23 s on 8 vCPUs (Intel Xeon).", "NumPy and SciPy, dipolar sum over the spin density: 9 s on 8 vCPUs (Intel Xeon).", "r²SCAN single point with force-theorem magnetic anisotropy, continued from the converged state, 2 runs (18 atoms, 147 k-points, spin-polarised): 3.5 min (1,176-point k-mesh for the non-self-consistent bands) and 7.1 min (3,969-point k-mesh for the non-self-consistent bands) on 8 vCPUs (Intel Xeon).", "Together these used 89 vCPU-minutes."]}}